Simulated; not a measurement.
{"series": "Core levels after adsorption of trimethylsilyl compounds, Me3SiX, on bare Cu(100)", "what_changes": "the group X", "about": "These values are gathered from the members' own records, and the series may have further members that aren't given here. A pair of members is compared in the methods that have both. The methods disagree on it if two put it in opposite orders, each by more than any stated margin, and it's otherwise too close to tell if one is within that margin. Signs are counted likewise. A percentage is null where the mean size is within the margin. Agreement between methods doesn't show that they're right.", "quantities": [{"quantity": "Si 2p3/2 binding energy from the Fermi level, in eV", "methods_and_checks": ["Plane-wave PAW DFT in VASP 6.6.1, as the difference of total energies with and without a core hole, corrected on a surface for the hole's periodic images. Each functional takes the same structure, which r²SCAN+rVV10 in our DFT code relaxed, mostly from a learned potential's proposal. Each element's binding energies are tied to one measured line, so the functionals' agreement on their size shows little, and it's their changes between members that test them. The runs have a frozen core, and on our test molecules r²SCAN's 2p shifts of Al, Si, P and S were on average 6 to 7% larger than all-electron PySCF's, by up to 0.6 eV, and some metals' were off by as large a share or more. A small shift whose initial- and final-state parts nearly cancel can be off by a larger one. A member with unlike atoms of an element gives the sort that its note names. Unless the quantity names an element, that atom can be of another element from one member to the next, as the one that binds comes first. Outside metals each face has its own zero, its vacuum level, so a change of binding energy between faces includes that of their potentials, and spectra wouldn't show it as it stands. Members can differ in their site and coverage, and their own records have the known errors."], "members": [{"member": "SiMe3Cl", "note": "2p3/2 of Si in SiMe3Cl, bonded to 3 C and Cl; its own record has a doubt; its sort is unchecked against measurements. With a hole in every cell the work function is under 2 eV, so the species probably draws too many electrons.", "r²SCAN": 101.63, "RPBE": 101.54, "PBEsol": 101.45}, {"member": "SiMe3(NMe2)", "note": "2p3/2 of Si in SiMe3(NMe2), bonded to N and 3 C; its own record has a doubt; its sort is unchecked against measurements. With a hole in every cell the work function is under 2 eV, so the species probably draws too many electrons.", "r²SCAN": 101.25, "RPBE": 101.22, "PBEsol": 101.1}], "agreement": {"margin": 0.1, "all methods": {"on_each_member's_sign": {"agree": 2, "disagree": 0}, "on_each_pair's_order": {"agree": 1, "disagree": 0}}, "RPBE against r²SCAN": {"on_each_member's_sign": {"agree": 2, "disagree": 0}, "on_each_pair's_order": {"agree": 1, "disagree": 0}, "mean_difference": -0.06, "mean_absolute_difference_as_percent_of_the_mean_size": 0.1, "mean_absolute_difference_in_changes_between_members_as_percent_of_their_mean_size": 15.8}, "PBEsol against r²SCAN": {"on_each_member's_sign": {"agree": 2, "disagree": 0}, "on_each_pair's_order": {"agree": 1, "disagree": 0}, "mean_difference": -0.165, "mean_absolute_difference_as_percent_of_the_mean_size": 0.2, "mean_absolute_difference_in_changes_between_members_as_percent_of_their_mean_size": 7.9}}}, {"quantity": "shift of the named atom's line from the free molecule's, in eV", "methods_and_checks": ["Plane-wave PAW DFT in VASP 6.6.1, as the difference of total energies with and without a core hole, corrected on a surface for the hole's periodic images. Each functional takes the same structure, which r²SCAN+rVV10 in our DFT code relaxed, mostly from a learned potential's proposal. Each element's binding energies are tied to one measured line, so the functionals' agreement on their size shows little, and it's their changes between members that test them. The runs have a frozen core, and on our test molecules r²SCAN's 2p shifts of Al, Si, P and S were on average 6 to 7% larger than all-electron PySCF's, by up to 0.6 eV, and some metals' were off by as large a share or more. A small shift whose initial- and final-state parts nearly cancel can be off by a larger one. A member with unlike atoms of an element gives the sort that its note names. Unless the quantity names an element, that atom can be of another element from one member to the next, as the one that binds comes first. Outside metals each face has its own zero, its vacuum level, so a change of binding energy between faces includes that of their potentials, and spectra wouldn't show it as it stands. Members can differ in their site and coverage, and their own records have the known errors."], "members": [{"member": "SiMe3Cl", "note": "2p3/2 of Si in SiMe3Cl, bonded to 3 C and Cl; counted from free SiMe3Cl's Si bonded to 3 C and Cl; its own record has a doubt; its sort is unchecked against measurements. With a hole in every cell the work function is under 2 eV, so the species probably draws too many electrons.", "r²SCAN": -0.69, "RPBE": -0.89, "PBEsol": -0.77}, {"member": "SiMe3(NMe2)", "note": "2p3/2 of Si in SiMe3(NMe2), bonded to N and 3 C; counted from free SiMe3(NMe2)'s Si bonded to N and 3 C; its own record has a doubt; its sort is unchecked against measurements. With a hole in every cell the work function is under 2 eV, so the species probably draws too many electrons.", "r²SCAN": -0.02, "RPBE": -0.19, "PBEsol": -0.08}], "agreement": {"margin": 0.1, "all methods": {"on_each_member's_sign": {"agree": 1, "disagree": 0, "too_close_to_tell": 1}, "on_each_pair's_order": {"agree": 1, "disagree": 0}}, "RPBE against r²SCAN": {"on_each_member's_sign": {"agree": 1, "disagree": 0, "too_close_to_tell": 1}, "on_each_pair's_order": {"agree": 1, "disagree": 0}, "mean_difference": -0.185, "mean_absolute_difference_as_percent_of_the_mean_size": 52.1, "mean_absolute_difference_in_changes_between_members_as_percent_of_their_mean_size": 4.5}, "PBEsol against r²SCAN": {"on_each_member's_sign": {"agree": 1, "disagree": 0, "too_close_to_tell": 1}, "on_each_pair's_order": {"agree": 1, "disagree": 0}, "mean_difference": -0.07, "mean_absolute_difference_as_percent_of_the_mean_size": 19.7, "mean_absolute_difference_in_changes_between_members_as_percent_of_their_mean_size": 3.0}}}, {"quantity": "C 1s binding energy from the Fermi level, in eV", "methods_and_checks": ["Plane-wave PAW DFT in VASP 6.6.1, as the difference of total energies with and without a core hole, corrected on a surface for the hole's periodic images. Each functional takes the same structure, which r²SCAN+rVV10 in our DFT code relaxed, mostly from a learned potential's proposal. Each element's binding energies are tied to one measured line, so the functionals' agreement on their size shows little, and it's their changes between members that test them. The runs have a frozen core, and on our test molecules r²SCAN's 2p shifts of Al, Si, P and S were on average 6 to 7% larger than all-electron PySCF's, by up to 0.6 eV, and some metals' were off by as large a share or more. A small shift whose initial- and final-state parts nearly cancel can be off by a larger one. A member with unlike atoms of an element gives the sort that its note names. Unless the quantity names an element, that atom can be of another element from one member to the next, as the one that binds comes first. Outside metals each face has its own zero, its vacuum level, so a change of binding energy between faces includes that of their potentials, and spectra wouldn't show it as it stands. Members can differ in their site and coverage, and their own records have the known errors."], "members": [{"member": "SiMe3Cl", "note": "1s of C in SiMe3Cl, bonded to 3 H and Si; its own record has a doubt; its sort is unchecked against measurements. With a hole in every cell the work function is under 2 eV, so the species probably draws too many electrons.", "r²SCAN": 284.58, "RPBE": 284.61, "PBEsol": 284.49}, {"member": "SiMe3(NMe2)", "note": "1s of C in SiMe3(NMe2), bonded to 3 H and N; its sort is unchecked against measurements", "r²SCAN": 285.75, "RPBE": 285.71, "PBEsol": 285.6}], "agreement": {"margin": 0.1, "all methods": {"on_each_member's_sign": {"agree": 2, "disagree": 0}, "on_each_pair's_order": {"agree": 1, "disagree": 0}}, "RPBE against r²SCAN": {"on_each_member's_sign": {"agree": 2, "disagree": 0}, "on_each_pair's_order": {"agree": 1, "disagree": 0}, "mean_difference": -0.005, "mean_absolute_difference_as_percent_of_the_mean_size": 0.0, "mean_absolute_difference_in_changes_between_members_as_percent_of_their_mean_size": 6.0}, "PBEsol against r²SCAN": {"on_each_member's_sign": {"agree": 2, "disagree": 0}, "on_each_pair's_order": {"agree": 1, "disagree": 0}, "mean_difference": -0.12, "mean_absolute_difference_as_percent_of_the_mean_size": 0.0, "mean_absolute_difference_in_changes_between_members_as_percent_of_their_mean_size": 5.1}}}, {"quantity": "shift from the substrate's own line, of a surface atom that the species has changed, in eV", "methods_and_checks": ["Plane-wave PAW DFT in VASP 6.6.1, as the difference of total energies with and without a core hole, corrected on a surface for the hole's periodic images. Each functional takes the same structure, which r²SCAN+rVV10 in our DFT code relaxed, mostly from a learned potential's proposal. Each element's binding energies are tied to one measured line, so the functionals' agreement on their size shows little, and it's their changes between members that test them. The runs have a frozen core, and on our test molecules r²SCAN's 2p shifts of Al, Si, P and S were on average 6 to 7% larger than all-electron PySCF's, by up to 0.6 eV, and some metals' were off by as large a share or more. A small shift whose initial- and final-state parts nearly cancel can be off by a larger one. A member with unlike atoms of an element gives the sort that its note names. Unless the quantity names an element, that atom can be of another element from one member to the next, as the one that binds comes first. Outside metals each face has its own zero, its vacuum level, so a change of binding energy between faces includes that of their potentials, and spectra wouldn't show it as it stands. Members can differ in their site and coverage, and their own records have the known errors."], "members": [{"member": "SiMe3Cl", "note": "2p3/2 of surface Cu bonded to 8 Cu, and to Cl of the species; its sort is unchecked against measurements", "r²SCAN": -0.31, "RPBE": -0.33, "PBEsol": -0.34}, {"member": "SiMe3(NMe2)", "note": "2p3/2 of surface Cu bonded to 8 Cu, and to N of the species; its sort is unchecked against measurements", "r²SCAN": -0.48, "RPBE": -0.49, "PBEsol": -0.5}], "agreement": {"margin": 0.1, "all methods": {"on_each_member's_sign": {"agree": 2, "disagree": 0}, "on_each_pair's_order": {"agree": 1, "disagree": 0}}, "RPBE against r²SCAN": {"on_each_member's_sign": {"agree": 2, "disagree": 0}, "on_each_pair's_order": {"agree": 1, "disagree": 0}, "mean_difference": -0.015, "mean_absolute_difference_as_percent_of_the_mean_size": 3.8, "mean_absolute_difference_in_changes_between_members_as_percent_of_their_mean_size": 5.9}, "PBEsol against r²SCAN": {"on_each_member's_sign": {"agree": 2, "disagree": 0}, "on_each_pair's_order": {"agree": 1, "disagree": 0}, "mean_difference": -0.025, "mean_absolute_difference_as_percent_of_the_mean_size": 6.3, "mean_absolute_difference_in_changes_between_members_as_percent_of_their_mean_size": 5.9}}}]}